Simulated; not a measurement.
{"formula": "K2BaUI8", "space_group": "P2/m", "property": "relaxed structure and formation energy", "method": {"name": "r²SCAN+U (U = 1 eV on uranium)", "program": "dft", "known_error": "On oxides and halides of Ce and uranium in our tests, it missed measured formation enthalpies by 0.04 eV per atom on average."}, "notes": ["A learned potential took the relaxation's first steps, and DFT finished it. No distortion of lower symmetry was looked for, except any that an order of spins or orbitals brings, so the crystal may be unstable against one.", "The values with spin–orbit coupling rest on a further run, with no atom moved and the spins started along c. All the others leave it out.", "The hull is built from a list of measured and predicted phases of these elements, in the same method. Most of those were relaxed by a learned potential and then loosely by DFT, which in a few left the potential's cell as it was.", "The energies of the metals with a U, and of O₂, F₂ and Cl₂, each have a shift that is fitted to measured formation enthalpies.", "A label such as I1 counts that element's sites, in the structure's order.", "The formation energy is relative to bcc K, bcc Ba, uranium's fitted energy and solid I₂.", "Our list of phases has no other structure of this formula, so none was compared.", "The moments on uranium are the spins alone, without the orbital moment, which opposes the spin and is usually as large or larger. The real moments on uranium, and their order, may be quite different, or they may vanish.", "Uranium has no stable isotope, so this crystal is radioactive.", "The formation energy isn't corrected for spin–orbit coupling.", "In our tests on UO₂, CeO₂ and CeF₃, the gap in r²SCAN+U was about 1 to 3 eV too narrow (against the measured gaps in Chen and Kaltsoyannis, J. Phys. Chem. C 126, 11426, 2022; Lukens et al., Chemical Science, 2023; and Itoh et al., Journal of Luminescence, 2009).", "r²SCAN+U can choose the wrong magnetic order, or give one to a crystal that really has none."], "caution": "Some of these results are doubtful; see the notes after them.", "values": {"formation_energy_eV_per_atom": -1.499, "energy_above_hull_meV_per_atom": 76, "band_gap_eV": 1.01, "gap_is_direct": false, "least_direct_gap_eV": 1.06, "density_g_per_cm3": 3.94, "volume_Å3_per_atom": 51.65, "magnetic_order": "ferromagnetic", "kind_of_order_is_decided_in_this_method": false, "net_moment_μB_per_formula_unit": 2.0, "band_gap_with_spin_orbit_eV": 0.96, "dimensions_of_bonding": 3, "is_polar": false, "nearest_neighbours_Å": {"U–I": 3.03, "Ba–I": 3.32, "K–I": 3.4}, "neighbours": {"K": "6 I (2 at 3.40, 2 at 3.57 and 2 at 3.63 Å) [KI₆ octahedron, angles 83 to 98°]", "Ba": "6 I (2 at 3.32 and 4 at 3.57 Å) [BaI₆ octahedron, angles 73 to 107°]", "U": "6 I at 3.03 Å [UI₆ octahedron]", "I1": "1 Ba at 3.32 Å and 2 K at 3.40 Å", "I2": "1 U at 3.03 Å and 2 K at 3.57 Å", "I3": "1 U at 3.03 Å, 1 Ba at 3.57 Å and 1 K at 3.63 Å"}, "lowest_mixture_of_other_formulas": [{"formula": "K2UI6", "space_group": "P2_1/c", "share_of_atoms": 0.75, "formation_energy_eV_per_atom": -1.404, "structure_is_from": "Alexandria"}, {"formula": "BaI2", "space_group": "Pnma", "share_of_atoms": 0.25, "formation_energy_eV_per_atom": -2.09, "structure_is_from": "the Materials Project"}], "energy_above_that_mixture_meV_per_atom": 76}, "structure": {"cell": {"a": 7.432, "b": 10.066, "c": 8.285, "beta": 91.02}, "sites": [["K", "2i", 0, 0.2536, 0], ["Ba", "1g", 0.5, 0, 0.5], ["U", "1h", 0.5, 0.5, 0.5], ["I", "2m", 0.2337, 0, 0.1743], ["I", "2n", 0.2775, 0.5, 0.1902], ["I", "4o", 0.2606, 0.2851, 0.6358]], "relaxed_in": "r²SCAN+U (U = 1 eV on uranium)", "before_relaxation": {"source": "a calculated one from the Alexandria database", "space_group": "P2/m", "cell": {"a": 7.822, "b": 10.132, "c": 8.137, "beta": 92.45}, "sites": [["K", "2i", 0, 0.2502, 0], ["Ba", "1g", 0.5, 0, 0.5], ["U", "1h", 0.5, 0.5, 0.5], ["I", "2m", 0.2469, 0, 0.1586], ["I", "2n", 0.2851, 0.5, 0.1848], ["I", "4o", 0.2738, 0.2856, 0.6359]]}}, "notes_on_the_results": {"notes": ["Another state ties with parallel spins, which are shown by convention.", "Through its 6 I, Ba shares edges with 2 U. Through its 6 I, U shares edges with 2 Ba. That count leaves out K.", "The magnetic order is undecided, since the lowest states are too close to rank with confidence. The spins lie 7.4 Å or more apart and hardly couple, so they would be paramagnetic at all but the lowest temperatures.", "Occupations of the f shells' natural orbitals, out of 1 for each spin, with U = 1 eV on uranium: U, majority 1.00 × 2, 0.16, 0.14, 0.09, 0.08, 0.00 and minority 0.10, 0.09, 0.08, 0.03, 0.02 × 2, 0.00. These 5f orbitals are found without spin–orbit coupling, which would mix them, so the real states are combinations of them.", "The electrons with a U may settle in several states, and this is the lowest that a search found in this cell.", "The band gap is indirect, from the zone-boundary point k = (0.5, 0, 0) to Γ. Both edges of the gap belong to the majority spin. The least direct gap within one spin lies at the zone-boundary point k = (0.5, 0, 0). Here k is in the reciprocal axes of the conventional cell."]}, "run_times": {"relaxation_and_ground_state": ["The learned potential PET-OMat, first guess at the structure, which DFT may not use (12 atoms): 10 s on 4 vCPUs (AMD EPYC).", "r²SCAN+U single point, 17 runs: from 46 s (12 atoms, 12 k-points, spin-polarised, light settings) to 2.7 min (12 atoms, 16 k-points, spin-polarised) on 4 vCPUs (Intel Xeon), summing to 28 min.", "r²SCAN+U single point (24 atoms, 8 k-points, spin-polarised, light settings): 53 s on 16 vCPUs (Intel Xeon).", "r²SCAN+U search for the lowest filling of the orbitals, 2 runs (12 atoms, 4 k-points, spin-polarised, light settings): 76 s to 2.2 min each on 4 vCPUs (Intel Xeon).", "r²SCAN+U relaxation, 4 runs (spin-polarised): from 6.6 min (12 atoms, 72 k-points, 2 steps) to 12 min (12 atoms, 16 k-points, 18 steps) on 16 vCPUs (Intel Xeon), summing to 38 min.", "r²SCAN+U single point with band energies, 3 runs (12 atoms, spin-polarised): from 39 s (12 k-points, bands at 15 k-points) to 2.6 min (72 k-points, bands at 69 k-points) on 16 vCPUs (Intel Xeon), summing to 5.7 min.", "r²SCAN+U+SOC single point with band energies (12 atoms, 12 k-points, bands at 15 k-points): 5.1 min on 16 vCPUs (Intel Xeon).", "Together these used 15 vCPU-hours."]}}